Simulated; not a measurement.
{"formula": "HfCoZnAl", "space_group": "F-43m", "property": "Bader charges", "method": {"name": "r²SCAN, with Bader's analysis of the density", "program": "our DFT code", "known_error": "In our tests on over 100 crystals, our DFT code's and VASP's mean charges of an element differed by 0.01 e in the median, and by about 0.3 e at most, in perchlorates, where our DFT code's match a calculation with all the electrons."}, "notes": ["A Bader charge is not an oxidation state: in a salt it's usually smaller, and in an alloy it also counts how the atoms share the space.", "Our own script averages the atoms' charges, and gives any maximum of the density on a bond between two like atoms of a non-metal or metalloid to those atoms.", "Electrons between the atoms, as in an electride, count as an atom's unless the density has a maximum there.", "The values leave out spin–orbit coupling.", "The remaining notes are on the crystal's structure and ground state.", "r²SCAN puts the magnetic metals Cr, Fe and Co too low in energy beside many of their compounds, so one that has been made can seem unstable, most of all where that element is among its competing phases.", "r²SCAN can give a metal moments that are too large, or that the real one lacks, and can choose the wrong order."], "caution": "The crystal's structure or ground state is in some doubt; see the notes after the results.", "values": {"mean_charges_e": {"Hf": 1.34, "Co": -1.58, "Zn": -0.87, "Al": 1.11}, "mean_basin_volumes_Å3": {"Hf": 13.8, "Co": 18.5, "Zn": 16.4, "Al": 9.8}}, "structure": {"cell": {"a": 6.16}, "sites": [["Hf", "4a", 0, 0, 0], ["Co", "4c", 0.25, 0.25, 0.25], ["Zn", "4d", 0.75, 0.75, 0.75], ["Al", "4b", 0.5, 0.5, 0.5]], "relaxed_in": "r²SCAN", "starting_structure": "a calculated one from the Open Quantum Materials Database"}, "ground_state": {"method": "r²SCAN", "program": "our DFT code", "energy_above_hull_meV_per_atom": 110, "magnetic_order": "antiferromagnetic"}, "notes_on_the_results": {"notes": ["The remaining notes are on the crystal's structure and ground state.", "In its magnetic order, a distortion strains the crystal by up to 0.3% and shifts atoms by up to 0.01 Å, which is averaged out in the structure that is given."]}, "run_times": {"this_property": ["Our DFT code, r²SCAN single point with Bader charges (8 atoms, 864 k-points, spin-polarised): 38 s on 16 vCPUs (AMD EPYC)."]}}